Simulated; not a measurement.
{"formula": "Sr3Ga3SbSi2O14", "space_group": "P321", "property": "phonon spectrum", "method": {"name": "harmonic phonons by finite displacements in r²SCAN", "program": "The DFT code for the forces and phonopy 4.13 for the interpolation, with our own scripts for the force constants and sums", "known_error": "In our tests of r²SCAN on insulators without moments, the highest optical frequency at Γ, without any longitudinal shift, was typically 1.3% from the measured one (91 crystals) and the entropy at 298 K 1.2% (62), with nine in ten within about 6 and 4%, but one soft polar mode was 30% too low."}, "notes": ["The force constants are from frozen waves at 6 distinct wavevectors, on a superlattice that is at least 16 Å across.", "The LO–TO splitting is from Born charges and ε∞ found by perturbation theory with r²SCAN.", "The optical frequencies at Γ are without the shift of the longitudinal modes.", "The sums over the modes are given whether or not the crystal survives to each temperature, and leave out anharmonicity and thermal expansion.", "An instability between the calculated wavevectors could be missed, as could a weak one to a uniform strain.", "The Debye temperature is that of a Debye spectrum with the same mean frequency, and can lie far from the usual one, which rests on the sound waves.", "The dispersion's lines are in the reciprocal axes of the conventional cell, and run from Γ up to the wave that doubles the primitive cell. A point with * is interpolated, which is least sure for the lowest branches, and can make a real mode imaginary. At ζ = 0 the longitudinal modes have their shift for that direction.", "The values leave out spin–orbit coupling.", "The remaining notes are on the crystal's structure and ground state.", "The gap in r²SCAN is typically 20 to 30% too narrow, by our tests."], "values": {"has_imaginary_modes": false, "highest_frequency_cm-1": 1035, "optical_frequencies_at_gamma_cm-1": [57, 99, 99, 101, 115, 115, 122, 122, 125, 135, 145, 145, 155, 155, 175, 194, 194, 197, 197, 199, 208, 231, 231, 239, 240, 261, 261, 261, 293, 293, 315, 315, 327, 327, 327, 339, 446, 446, 449, 449, 500, 500, 529, 529, 539, 544, 544, 557, 590, 590, 598, 599, 665, 665, 678, 729, 729, 758, 878, 878, 891, 895, 932, 932, 991, 999], "highest_longitudinal_frequency_at_gamma_cm-1": 1032, "frequencies_at_zone_boundary_cm-1": {"M": [58, 60, 68, 80, 81, 86, 97, 104, 111, 118, 124, 131, 139, 150, 153, 162, 164, 170, 174, 182, 198, 202, 209, 213, 231, 233, 240, 248, 256, 270, 274, 298, 301, 311, 317, 318, 325, 327, 347, 443, 455, 455, 473, 491, 497, 538, 540, 543, 546, 554, 569, 583, 588, 598, 598, 669, 677, 692, 731, 732, 757, 877, 892, 894, 908, 929, 968, 994, 996], "L": [76, 87, 87, 99, 102, 105, 106, 108, 116, 116, 121, 128, 139, 147, 148, 164, 172, 177, 178, 181, 185, 197, 198, 202, 215, 216, 226, 233, 246, 251, 252, 266, 304, 309, 313, 318, 347, 350, 368, 453, 456, 465, 466, 501, 510, 531, 536, 537, 545, 548, 552, 553, 561, 600, 615, 669, 675, 691, 727, 732, 786, 880, 892, 894, 903, 918, 934, 1015, 1022], "A": [87, 87, 94, 97, 97, 102, 102, 105, 123, 123, 129, 130, 133, 133, 146, 146, 175, 177, 177, 182, 182, 198, 205, 212, 212, 214, 229, 229, 229, 254, 256, 285, 291, 291, 326, 326, 347, 347, 371, 447, 447, 462, 462, 502, 502, 536, 544, 547, 547, 549, 549, 555, 555, 588, 621, 668, 668, 721, 725, 725, 788, 879, 879, 894, 899, 925, 925, 1011, 1035]}, "dispersion_cm-1": {"(ζ, 0, 0)": {"ζ = 0": [0, 0, 0, 57, 99, 101, 104, 115, 116, 122, 124, 125, 135, 145, 148, 155, 164, 175, 194, 197, 197, 199, 208, 227, 231, 233, 239, 240, 261, 261, 263, 293, 306, 315, 317, 327, 327, 336, 339, 446, 449, 449, 471, 500, 500, 529, 539, 540, 544, 556, 557, 590, 595, 598, 599, 665, 678, 699, 729, 731, 758, 878, 891, 895, 905, 932, 968, 991, 999], "ζ = 1/4*": [35, 37, 53, 68, 94, 96, 101, 105, 113, 116, 122, 131, 134, 144, 154, 162, 164, 171, 186, 191, 197, 202, 209, 222, 226, 234, 237, 250, 253, 263, 271, 296, 307, 315, 316, 322, 324, 330, 346, 443, 452, 453, 472, 496, 498, 534, 538, 541, 545, 554, 563, 587, 592, 598, 598, 667, 677, 696, 730, 731, 757, 877, 892, 895, 907, 931, 968, 992, 998], "ζ = 1/2": [58, 60, 68, 80, 81, 86, 97, 104, 111, 118, 124, 131, 139, 150, 153, 162, 164, 170, 174, 182, 198, 202, 209, 213, 231, 233, 240, 248, 256, 270, 274, 298, 301, 311, 317, 318, 325, 327, 347, 443, 455, 455, 473, 491, 497, 538, 540, 543, 546, 554, 569, 583, 588, 598, 598, 669, 677, 692, 731, 732, 757, 877, 892, 894, 908, 929, 968, 994, 996]}, "(ζ, ζ, 0)": {"ζ = 0": [0, 0, 0, 57, 99, 101, 104, 115, 116, 122, 124, 125, 135, 145, 148, 155, 164, 175, 194, 197, 197, 199, 208, 227, 231, 233, 239, 240, 261, 261, 263, 293, 306, 315, 317, 327, 327, 336, 339, 446, 449, 449, 471, 500, 500, 529, 539, 540, 544, 556, 557, 590, 595, 598, 599, 665, 678, 699, 729, 731, 758, 878, 891, 895, 905, 932, 968, 991, 999], "ζ = 1/3*": [47, 47, 63, 86, 89, 89, 107, 110, 110, 125, 125, 131, 146, 147, 147, 155, 165, 165, 166, 192, 192, 198, 209, 209, 235, 235, 247, 255, 255, 271, 271, 290, 298, 315, 315, 324, 324, 325, 348, 450, 452, 452, 473, 493, 493, 538, 542, 542, 546, 553, 571, 584, 584, 598, 598, 677, 679, 679, 732, 732, 757, 875, 893, 893, 921, 921, 967, 995, 995], "ζ = 1/2": [58, 60, 68, 80, 81, 86, 97, 104, 111, 118, 124, 131, 139, 150, 153, 162, 164, 170, 174, 182, 198, 202, 209, 213, 231, 233, 240, 248, 256, 270, 274, 298, 301, 311, 317, 318, 325, 327, 347, 443, 455, 455, 473, 491, 497, 538, 540, 543, 546, 554, 569, 583, 588, 598, 598, 669, 677, 692, 731, 732, 757, 877, 892, 894, 908, 929, 968, 994, 996]}, "(0, 0, ζ)": {"ζ = 0": [0, 0, 0, 77, 99, 99, 114, 115, 115, 122, 122, 125, 140, 145, 145, 155, 155, 179, 194, 194, 197, 197, 199, 208, 231, 231, 239, 243, 261, 261, 291, 293, 293, 315, 315, 327, 327, 339, 344, 446, 446, 449, 449, 500, 500, 529, 529, 541, 544, 544, 557, 590, 590, 599, 622, 665, 665, 729, 729, 741, 758, 878, 878, 894, 895, 932, 932, 999, 1032], "ζ = 1/4": [53, 54, 80, 94, 105, 106, 106, 115, 117, 123, 128, 129, 129, 136, 139, 156, 163, 173, 177, 179, 188, 195, 207, 221, 221, 223, 231, 240, 246, 248, 286, 286, 297, 300, 315, 329, 338, 339, 365, 445, 446, 456, 458, 494, 514, 521, 537, 538, 545, 548, 551, 575, 581, 593, 622, 666, 667, 721, 726, 733, 777, 878, 879, 894, 898, 928, 929, 1005, 1034], "ζ = 1/2": [87, 87, 94, 97, 97, 102, 102, 105, 123, 123, 129, 130, 133, 133, 146, 146, 175, 177, 177, 182, 182, 198, 205, 212, 212, 214, 229, 229, 229, 254, 256, 285, 291, 291, 326, 326, 347, 347, 371, 447, 447, 462, 462, 502, 502, 536, 544, 547, 547, 549, 549, 555, 555, 588, 621, 668, 668, 721, 725, 725, 788, 879, 879, 894, 899, 925, 925, 1011, 1035]}}, "density_of_states": {"bin_width_cm-1": 100, "percent_of_modes": [8, 24, 15, 9, 7, 14, 6, 5, 5, 5, 2]}, "mean_frequency_cm-1": 402, "mean_frequency_by_element_cm-1": {"Sr": 132, "Ga": 252, "Sb": 246, "Si": 589, "O": 476}, "debye_temperature_of_the_mean_frequency_K": 770, "widest_gap_cm-1": 87, "branch_groups": [{"branches": 39, "range_cm-1": [0, 371], "kinetic_energy_percent": {"O": 46, "Sr": 23, "Ga": 20}}, {"branches": 4, "range_cm-1": [443, 473], "kinetic_energy_percent": {"O": 88}}, {"branches": 12, "range_cm-1": [488, 622], "kinetic_energy_percent": {"O": 78, "Si": 12}}, {"branches": 5, "range_cm-1": [665, 741], "kinetic_energy_percent": {"O": 91}}, {"branches": 1, "range_cm-1": [757, 788], "kinetic_energy_percent": {"O": 93}}, {"branches": 6, "range_cm-1": [875, 968], "kinetic_energy_percent": {"O": 76, "Si": 23}}, {"branches": 2, "range_cm-1": [991, 1035], "kinetic_energy_percent": {"O": 55, "Si": 45}}], "zero_point_energy_meV_per_atom": 74.7, "vibrational_free_energy_meV_per_atom": {"50 K": 74, "100 K": 73, "200 K": 63, "298 K": 47, "600 K": -38, "1000 K": -205}, "vibrational_entropy_J_per_K_mol_atoms": {"50 K": 1.4, "100 K": 5.3, "200 K": 13.0, "298 K": 19.5, "600 K": 33.8, "1000 K": 45.7}, "isochoric_heat_capacity_J_per_K_mol_atoms": {"50 K": 3.3, "100 K": 8.1, "200 K": 14.3, "298 K": 18.0, "600 K": 22.5, "1000 K": 24.0}, "isochoric_specific_heat_at_298_K_J_per_g_K": 0.474, "mean_on_site_force_constant_N_per_m": {"Sr": 108, "Ga": 371, "Sb": 631, "Si": 741, "O": 276}, "rms_displacement_along_one_axis_at_298_K_Å": {"Sr": 0.086, "Ga": 0.073, "Sb": 0.065, "Si": 0.072, "O": 0.096}, "rms_displacement_along_one_axis_at_0_K_Å": {"Sr": 0.041, "Ga": 0.037, "Sb": 0.03, "Si": 0.042, "O": 0.059}, "rms_displacement_by_axis_at_298_K_Å": {"Sr": {"c": 0.084, "perpendicular to c": 0.087}, "Ga": {"c": 0.068, "perpendicular to c": 0.075}, "Sb": {"c": 0.058, "perpendicular to c": 0.068}, "Si": {"c": 0.071, "perpendicular to c": 0.072}, "O": {"c": 0.09, "perpendicular to c": 0.1}}}, "structure": {"cell": {"a": 8.286, "c": 5.091}, "sites": [["Sr", "3e", 0.4324, 0, 0], ["Ga", "3f", 0.7493, 0, 0.5], ["Sb", "1a", 0, 0, 0], ["Si", "2d", "1/3", "2/3", 0.4674], ["O", "2d", "1/3", "2/3", 0.7812], ["O", "6g", 0.094, 0.2223, 0.7711], ["O", "6g", 0.1681, 0.6952, 0.3348]], "relaxed_in": "r²SCAN", "starting_structure": "a calculated one from the Materials Cloud three-dimensional crystals database, as copied in the data set Massive Atomic Diversity"}, "ground_state": {"method": "r²SCAN", "program": "dft", "energy_above_hull_meV_per_atom": 0, "magnetic_order": "none"}, "notes_on_the_results": {"notes": ["The zone's boundary is listed only where a wave doubles the cell. The softest mode there has 36% of its kinetic energy on O, 27% on Sb, 22% on Ga and 13% on Sr, and moves the atoms mostly along c. O moves furthest."]}, "run_times": {"this_property": ["r²SCAN single point (23 atoms, 96 k-points): 33 s on 4 vCPUs (AMD EPYC).", "r²SCAN single point, 156 runs: from 9 s (23 atoms, 96 k-points) to 1.7 min (92 atoms, 24 k-points) on 16 vCPUs, summing to 99 min.", "r²SCAN DFPT permittivity and Born charges with their ground state (23 atoms, 36 k-points, further k-points of its own for the field's response): 16 s on 16 vCPUs (AMD EPYC).", "phonopy, phonon spectrum and thermal properties from given force constants (23 atoms): 7 s on 4 vCPUs (AMD EPYC).", "phonopy, phonon density of states from given force constants (23 atoms): 4 s on 4 vCPUs (AMD EPYC).", "phonopy, phonon dispersion from given force constants (23 atoms): 1 s on 4 vCPUs (AMD EPYC).", "Together these used 27 vCPU-hours."]}}